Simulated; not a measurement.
{"film": "organosilicate glass (SiCOH) with two methyl groups to three Si", "guest": "Y", "charge": "+1", "method": "Plane-wave PAW DFT in our DFT code, at Γ, in fixed periodic cells with one added atom of the guest. Many starts were proposed by a learned potential, and r²SCAN found every structure here, with a cutoff of 330 eV, coarse grids and a held total spin. Energies are single points at those structures, with a free spin and the program's search for lower electronic states, in r²SCAN, r²SCAN+rVV10 and PBEsol at 570 eV, and in HSE06 and DD-PBE0 at 510 eV. (The cutoffs are smooth, and the program's warnings quote their upper ends, 10% higher.) Another method may prefer another site, spin or path than r²SCAN's. DD-PBE0 is PBE0 with 1/ε∞ of exact exchange, here 0.48. A full shell with a wide gap was tested for a magnetic state only in r²SCAN. There is no spin–orbit coupling, and no thermal or zero-point term. A cell's highest filled and lowest empty Kohn–Sham levels are given where they lie at the guest, shifted for its images, which can put them outside the gap.", "cells": "The film is modelled by 5 periodic cells, with no surface, which were chosen from 12 for a low energy and a wide gap. Each was built from chosen groups, with no dangling bond, by Wooten, Winer and Weaire's bond switching on our own rough springs, at a chosen 1.45 g/cm³, so its chemistry is assumed, and a deposited film has more defects. The learned potential PET-MAD-S 1.6 then relaxed each, with or without a brief anneal, and kept whichever of 50 or more local disturbances lowered it, and r²SCAN+rVV10 relaxed it to zero stress. This record uses 4 of them.", "check_against_measurements": "This film and charge haven't been checked. In the method's main check, which it missed, singly charged ions' barriers in SiO₂ and As₂Se₃ were about a quarter too low. Six looser comparisons were from 56% too low to 31% too high, and four disputed or doubtful measurements were missed by factors of 2 to 9.", "known_errors": "Cells' barriers scatter by a median 21% of their mean. A missed chain leaves a barrier too high, and a missed site too low. Searched twice as hard from another seed, 11 barriers under 2.8 eV moved by a mean of 7% (37% at worst). Higher ones are usually too high: 11 moved by a mean of 12% (39% at worst), mostly downwards. The RPA, at r²SCAN's structures, differed from 113 full shells' barriers by a mean of 4%, and VASP's r²SCAN from 14 barriers by 1%. In cells four times as large, 9 barriers at charge +1 moved by a mean of 1.4%, and 3 other saddles weren't found again. Real films have rarer and deeper traps, and other defects, than a few small cells do.", "film_alone": {"atoms_in_a_cell": {"Si": 27, "C": 18, "O": 45, "H": 54}, "density_g_per_cm3": 1.6, "r²SCAN_permittivity_at_Γ_as_a_median_of_three_cells": {"static": 3.08, "optical": 2.09}, "gap_at_Γ_eV": {"r²SCAN": 6.3, "r²SCAN+rVV10": 6.16, "PBEsol": 5.66, "HSE06": 7.13, "DD-PBE0": 9.95}}, "definitions": "A cell's barrier is the highest top on the lowest chain of hops found that takes the guest from its lowest site to a site at least 10 Å away, and counts from the lowest site. The search, in r²SCAN, pulled the guest from the low sites in many directions, ran elastic bands between some of them, converged the saddles that mattered, and relaxed to both sides of each. The other methods were run only at the first site and r²SCAN's one or two highest tops, so they can miss their own highest. It's that atom's own barrier, with no field and no other defect. The charge is the whole cell's, and the barrier has no correction for its images. The film's strain energy is that of its atoms as they stand, with the guest taken away, over the untouched film. Its lasting change compares the last site with the first, each emptied and relaxed. Two of the film's atoms count as bonded up to 0.33 Å over their covalent radii's sum, unless both are Si, Ge, B or P and they share two or more N, O or C neighbours. A bond is listed as broken or made only if their distance also changes by over 0.5 Å, and a metal's contacts with metals, Si or Ge aren't listed.", "this_charge's_mean_energy_over_the_stablest_at_mid-gap_eV": {"r²SCAN": 0.0, "HSE06": 0.0}, "mean_barrier_eV": {"r²SCAN": 4.27, "r²SCAN+rVV10": 4.2, "PBEsol": 4.14, "HSE06": 4.4, "DD-PBE0": 4.54}, "methods_spread_percent_of_r²SCAN's": 9, "methods_agree_on_the_cells'_order": false, "rates": {"about": "log₁₀ of the rate a second of such a move, from each method's mean barrier, with an assumed prefactor of 10¹³ a second, no field, and the film and the charge unchanged. An error of 0.2 eV is 1.5 powers of ten at 400 °C.", "100 °C": {"r²SCAN": -44.7, "r²SCAN+rVV10": -43.7, "PBEsol": -42.9, "HSE06": -46.4, "DD-PBE0": -48.3, "r²SCAN's_slowest_and_fastest_cells": [-52.6, -38.5]}, "400 °C": {"r²SCAN": -19.0, "r²SCAN+rVV10": -18.4, "PBEsol": -18.0, "HSE06": -19.9, "DD-PBE0": -21.0, "r²SCAN's_slowest_and_fastest_cells": [-23.4, -15.5]}}, "by_cell": {"cell 1": {"search": "10 paths that a learned potential proposed, 224 pulls (41 of them drawing together atoms of the film that had lost a bond) and 6 bands met 231 sites and 41 converged saddles, in 17,005 force calls, of which the last 8,038 gained little or nothing.", "barrier_eV": {"r²SCAN": 4.22, "r²SCAN+rVV10": 4.16, "PBEsol": 4.01, "HSE06": 4.35, "DD-PBE0": 4.46}, "r²SCAN": {"lowest_site": {"film's_bonds_changed": {"broken": {"Si–O": 4, "C–H": 1}, "made": {"Si–H": 1, "Si–O": 2, "Si–C": 1}}, "neighbours_Å": "O 2.02, O 2.08, O 2.37, O 2.44, O 2.61, O 2.67", "guest's_Bader_charge_e": 2.3, "cell's_moment_μB": 0, "film's_strain_energy_eV": 10.59, "atoms_within_3.6_Å_of_the_guest_xyz": "O -1.92 -0.46 0.43; O 0.77 1.92 -0.19; O 0.65 -1.45 1.76; O -0.45 -0.07 -2.40; O -0.33 0.80 2.46; O 0.39 -2.21 -1.43; Si 0.10 -0.66 3.11; Si 0.03 -1.57 -2.92; Si -0.93 1.32 -3.16; Si 1.75 -2.69 1.54; Si -3.52 -0.46 0.39; O 2.90 -1.97 0.67"}, "highest_top": {"distance_from_the_lowest_site_Å": 1.2, "film's_bonds_changed_since_then": {"broken": {"Si–H": 1, "Si–O": 2, "Si–C": 1}, "made": {"Si–O": 4}}, "neighbours_Å": "H 1.91, O 2.39, O 2.42, O 2.43, O 2.54, O 2.55, O 2.56, O 2.90", "guest's_Bader_charge_e": 2.16, "cell's_moment_μB": 0, "lowest_empty_level": {"over_the_film's_valence_edge_eV": 4.65, "share_on_the_guest": 0.53}, "film's_strain_energy_eV": 8.6, "atoms_within_3.6_Å_of_the_guest_xyz": "H 1.55 0.80 0.79; O -0.86 2.05 0.86; O -1.22 -1.91 0.86; O 0.37 -0.98 -2.19; O -2.49 0.24 0.44; O -0.15 -0.39 2.52; O -1.03 1.08 -2.07; O 1.21 -2.25 1.38; Si -0.18 -2.01 2.16; Si 0.10 0.39 -3.07; Si -2.78 -1.39 0.58; Si -2.48 1.88 0.59; Si 0.11 3.07 1.82"}, "hops": [{"top_eV": 1.19, "top_is": "the highest point of a pull or a band, as no saddle converged", "neighbours_at_the_top_Å": "O 2.03, O 2.35, O 2.40, O 2.45, O 2.46, O 2.50, O 2.85", "next_site_eV": 0.66, "neighbours_there_Å": "O 2.03, H 2.03, O 2.40, O 2.54, O 2.56, O 2.56, O 2.64, O 2.95", "guest_moves_Å": 0.9, "film's_largest_move_Å": 1.9, "lesser_sites_passed": 1}, {"top_eV": 4.22, "neighbours_at_the_top_Å": "H 1.91, O 2.39, O 2.42, O 2.43, O 2.54, O 2.55, O 2.56, O 2.90", "next_site_eV": 1.09, "neighbours_there_Å": "H 2.05, C 2.32, O 2.34, O 2.41, O 2.60, O 2.71, O 2.72", "guest_moves_Å": 1.2, "film's_largest_move_Å": 2.9, "lesser_sites_passed": 3}, {"top_eV": 2.95, "top_is": "the highest point of a pull or a band, as no saddle converged", "neighbours_at_the_top_Å": "H 1.90, H 2.25, C 2.26, O 2.38, O 2.60, H 2.65, O 2.67, O 3.10", "next_site_eV": 1.5, "neighbours_there_Å": "H 1.93, C 2.42, O 2.45, O 2.51, O 2.60, O 2.61, O 2.83", "guest_moves_Å": 3.4, "film's_largest_move_Å": 5.1, "lesser_sites_passed": 3}, {"top_eV": 3.29, "neighbours_at_the_top_Å": "H 1.91, O 2.38, O 2.39, O 2.43, O 2.44, O 2.54", "next_site_eV": 2.2, "neighbours_there_Å": "H 1.98, O 2.20, O 2.32, O 2.37, O 2.42, O 2.51, O 2.60, H 2.76, H 2.79", "guest_moves_Å": 2.4, "film's_largest_move_Å": 3.3, "lesser_sites_passed": 7}, {"top_eV": 3.79, "top_is": "the highest point of a pull or a band, as no saddle converged", "neighbours_at_the_top_Å": "H 1.93, O 2.01, H 2.38, H 2.44, H 2.50, O 2.53, H 2.68", "next_site_eV": 2.26, "neighbours_there_Å": "H 1.97, O 2.05, O 2.37, O 2.40, O 2.52, O 2.64, O 2.73", "guest_moves_Å": 4.4, "film's_largest_move_Å": 4.4, "lesser_sites_passed": 2}, {"top_eV": 2.69, "top_is": "the highest point of a pull or a band, as no saddle converged", "neighbours_at_the_top_Å": "H 1.92, O 2.02, O 2.28, O 2.55, H 2.56, H 2.76", "next_site_eV": 2.19, "neighbours_there_Å": "H 1.95, O 2.08, O 2.33, O 2.46, H 2.56, O 3.02", "guest_moves_Å": 1.9, "film's_largest_move_Å": 2.2}], "film's_bonds_changed_at_the_end": {"broken": {"Si–O": 4, "Si–H": 1, "Si–C": 1}, "made": {"Si–C": 1, "Si–O": 5}}, "lasting_change_in_the_film_eV": -4.03}}, "cell 2": {"search": "23 paths that a learned potential proposed, 513 pulls (65 of them drawing together atoms of the film that had lost a bond) and 11 bands met 319 sites and 80 converged saddles, in 30,275 force calls, of which the last 7,796 gained little or nothing. It had gone on from a lower site that was found after it first ended.", "barrier_eV": {"r²SCAN": 4.19, "r²SCAN+rVV10": 4.18, "PBEsol": 4.39, "HSE06": 4.26, "DD-PBE0": 4.34}, "r²SCAN": {"lowest_site": {"film's_bonds_changed": {"broken": {"Si–O": 2, "C–H": 1}, "made": {"Si–C": 1, "Si–H": 1}}, "neighbours_Å": "O 2.06, O 2.06, O 2.40, O 2.50, O 2.56, O 2.56, O 2.63", "guest's_Bader_charge_e": 2.28, "cell's_moment_μB": 0, "highest_filled_level": {"over_the_film's_valence_edge_eV": -0.57, "share_on_the_guest": 0.01}, "film's_strain_energy_eV": 10.24, "atoms_within_3.6_Å_of_the_guest_xyz": "O -1.27 -0.66 1.47; O 0.88 -1.79 -0.52; O 1.62 -0.05 1.77; O 1.27 1.29 -1.73; O -0.60 2.25 1.05; O -2.18 1.19 -0.64; O -0.59 -0.11 -2.56; Si -2.25 2.15 0.72; Si 0.75 0.60 -3.14; O 2.85 1.62 0.27; Si 0.46 -2.99 -1.49; Si 2.55 1.31 1.83; Si -2.47 -0.18 2.42; H 1.15 -2.55 2.07; O -1.02 -2.64 -2.15"}, "highest_top": {"distance_from_the_lowest_site_Å": 7.5, "film's_bonds_changed_since_then": {"broken": {"Si–C": 1, "Si–H": 1}, "made": {"Si–O": 2, "C–H": 1}}, "neighbours_Å": "O 2.29, O 2.83, O 2.92, O 3.15", "guest's_Bader_charge_e": 1.09, "cell's_moment_μB": 0.0, "guest's_Hirshfeld_moment_μB": 0.03, "highest_filled_level": {"over_the_film's_valence_edge_eV": 3.44, "share_on_the_guest": 0.58}, "lowest_empty_level": {"over_the_film's_valence_edge_eV": 4.78, "share_on_the_guest": 0.53}, "film's_strain_energy_eV": 1.36, "atoms_within_3.6_Å_of_the_guest_xyz": "O -0.98 1.89 0.86; O -2.73 0.67 -0.35; O 2.72 1.03 0.19; H -0.38 -3.03 0.53; O 1.23 2.11 1.94; H -0.83 2.14 -2.14; O -1.60 -1.77 -2.06; Si -2.23 2.24 -0.20; Si -0.29 2.61 2.22; Si 2.42 2.49 0.88"}, "hops": [{"top_eV": 2.93, "top_is": "the highest point of a pull or a band, as no saddle converged", "neighbours_at_the_top_Å": "O 1.98, O 2.03, H 2.72, O 2.73", "next_site_eV": 2.16, "neighbours_there_Å": "O 1.99, O 2.01, H 2.09, H 2.53", "guest_moves_Å": 4.3, "film's_largest_move_Å": 2.8, "lesser_sites_passed": 4}, {"top_eV": 3.57, "neighbours_at_the_top_Å": "O 2.01, H 2.17, O 2.29, C 2.42, H 2.46, H 2.47, H 2.48", "next_site_eV": 2.05, "neighbours_there_Å": "O 2.01, O 2.30, H 2.31, C 2.34, H 2.42, H 2.51", "guest_moves_Å": 2.4, "film's_largest_move_Å": 2.2, "lesser_sites_passed": 2}, {"top_eV": 3.44, "top_is": "the highest point of a pull or a band, as no saddle converged", "neighbours_at_the_top_Å": "O 2.17, H 2.23, O 2.30, C 2.31, H 2.42, H 2.57", "next_site_eV": 1.31, "neighbours_there_Å": "H 1.99, C 2.32, O 2.39, O 2.42, O 2.69, O 2.69, O 2.76, O 3.04", "guest_moves_Å": 2.1, "film's_largest_move_Å": 5.1}, {"top_eV": 4.15, "neighbours_at_the_top_Å": "H 2.16, H 2.30, O 2.41, O 2.56, H 2.67", "next_site_eV": 3.57, "neighbours_there_Å": "O 2.28, H 2.29, H 2.40, O 2.52, O 2.54", "guest_moves_Å": 3.2, "film's_largest_move_Å": 3.5, "lesser_sites_passed": 4}, {"top_eV": 4.19, "neighbours_at_the_top_Å": "O 2.29, O 2.83, O 2.92, O 3.15", "next_site_eV": 3.64, "neighbours_there_Å": "O 2.35, O 2.35, O 2.42", "guest_moves_Å": 2.3, "film's_largest_move_Å": 0.7}, {"top_eV": 3.99, "neighbours_at_the_top_Å": "O 2.31, H 2.33, H 2.52, O 2.56, H 2.69", "next_site_eV": 3.62, "neighbours_there_Å": "H 2.25, O 2.37, O 2.41, O 2.52", "guest_moves_Å": 3.0, "film's_largest_move_Å": 1.7, "lesser_sites_passed": 1}], "film's_bonds_changed_at_the_end": {"broken": {"Si–C": 1, "Si–H": 1}, "made": {"Si–O": 2, "C–H": 1}}, "lasting_change_in_the_film_eV": -7.43}}, "cell 3": {"search": "11 paths that a learned potential proposed, 590 pulls (185 of them drawing together atoms of the film that had lost a bond) and 12 bands met 462 sites and 42 converged saddles, in 43,175 force calls, of which the last 5,024 gained little or nothing. It had gone on from a lower site that was found after it first ended.", "barrier_eV": {"r²SCAN": 3.81, "r²SCAN+rVV10": 3.71, "PBEsol": 3.69, "HSE06": 4.03, "DD-PBE0": 4.18}, "r²SCAN": {"lowest_site": {"film's_bonds_changed": {"broken": {"Si–O": 2, "C–H": 1}, "made": {"Si–C": 1, "Si–H": 1}}, "neighbours_Å": "O 2.02, O 2.04, O 2.45, O 2.46, O 2.50, O 2.88", "guest's_Bader_charge_e": 2.28, "cell's_moment_μB": 0, "film's_strain_energy_eV": 10.11, "atoms_within_3.6_Å_of_the_guest_xyz": "O -1.92 -0.03 -0.61; O 1.25 -1.36 -0.86; O 1.08 2.20 0.06; O -0.37 1.48 1.94; O 0.01 1.42 -2.06; O -0.37 -1.66 2.32; Si 0.91 2.51 1.69; Si 0.85 2.73 -1.51; H -0.99 -1.35 -2.84; Si -3.37 0.63 -0.82"}, "highest_top": {"distance_from_the_lowest_site_Å": 8.7, "film's_bonds_changed_since_then": {"broken": {"Si–C": 1, "Si–H": 1}, "made": {"Si–O": 2, "C–H": 1}}, "neighbours_Å": "H 2.31, O 2.37, O 2.45, O 2.54, O 2.79, O 2.88, O 3.04", "guest's_Bader_charge_e": 1.25, "cell's_moment_μB": 0.0, "guest's_Hirshfeld_moment_μB": 0.02, "highest_filled_level": {"over_the_film's_valence_edge_eV": 4.35, "share_on_the_guest": 0.44}, "film's_strain_energy_eV": 1.47, "atoms_within_3.6_Å_of_the_guest_xyz": "H -1.23 0.28 1.94; O 1.75 1.45 -0.67; O -0.57 2.32 -0.58; O 0.87 -2.25 0.81; H -1.69 -1.45 1.52; C -2.06 -0.45 1.74; O -2.11 0.68 -1.68; O 2.71 -0.89 -0.37; H -2.73 -0.11 0.94; O 2.17 -0.39 2.09; Si 2.37 -1.63 1.06; Si 0.96 2.91 -0.50; H -1.12 -2.19 -2.11; Si -2.09 2.25 -1.20; Si 3.22 0.67 -0.55"}, "hops": [{"top_eV": 3.3, "neighbours_at_the_top_Å": "O 2.05, O 2.20, H 2.41, O 2.52, O 2.63, O 2.85, O 2.90", "next_site_eV": 1.7, "neighbours_there_Å": "O 2.02, C 2.32, O 2.52, O 2.57, O 2.58, H 2.67, H 2.68", "guest_moves_Å": 5.1, "film's_largest_move_Å": 3.7, "lesser_sites_passed": 4}, {"top_eV": 2.34, "neighbours_at_the_top_Å": "O 2.13, C 2.29, O 2.45, O 2.57, O 2.65, O 2.94", "next_site_eV": 0.77, "neighbours_there_Å": "O 2.05, C 2.32, O 2.43, O 2.54, O 2.68, O 3.05", "guest_moves_Å": 0.4, "film's_largest_move_Å": 2.5}, {"top_eV": 2.09, "neighbours_at_the_top_Å": "O 2.04, H 2.05, O 2.42, O 2.59, O 2.90, O 2.90, O 3.10", "next_site_eV": 1.25, "neighbours_there_Å": "O 2.02, O 2.36, O 2.46, H 2.61, H 2.64, H 2.69, O 2.90, O 3.09", "guest_moves_Å": 0.8, "film's_largest_move_Å": 2.7, "lesser_sites_passed": 1}, {"top_eV": 3.52, "neighbours_at_the_top_Å": "H 2.20, H 2.38, O 2.51, O 2.54, O 2.55, O 2.69, O 3.00", "next_site_eV": 3.43, "neighbours_there_Å": "H 2.19, H 2.23, O 2.49, O 2.53, O 2.63, O 2.65, O 2.68", "guest_moves_Å": 1.3, "film's_largest_move_Å": 2.1, "lesser_sites_passed": 1}, {"top_eV": 3.62, "neighbours_at_the_top_Å": "H 2.22, H 2.30, H 2.35, O 2.40, O 2.52, O 2.74", "next_site_eV": 3.39, "neighbours_there_Å": "H 2.31, H 2.34, O 2.36, H 2.36, O 2.39", "guest_moves_Å": 1.6, "film's_largest_move_Å": 1.9, "lesser_sites_passed": 1}, {"top_eV": 3.81, "neighbours_at_the_top_Å": "H 2.31, O 2.37, O 2.45, O 2.54, O 2.79, O 2.88, O 3.04", "next_site_eV": 3.13, "neighbours_there_Å": "H 2.38, O 2.40, O 2.42, O 2.44, H 2.49, O 2.50", "guest_moves_Å": 3.7, "film's_largest_move_Å": 1.7, "lesser_sites_passed": 1}], "film's_bonds_changed_at_the_end": {"broken": {"Si–C": 1, "Si–H": 1}, "made": {"Si–O": 2, "C–H": 1}}, "lasting_change_in_the_film_eV": -6.95}}, "cell 4": {"search": "10 paths that a learned potential proposed, 419 pulls (106 of them drawing together atoms of the film that had lost a bond) and 19 bands met 413 sites and 38 converged saddles, in 33,982 force calls, of which the last 7,580 gained little or nothing. It had gone on from a lower site that was found after it first ended.", "barrier_eV": {"r²SCAN+rVV10": 4.77, "PBEsol": 4.49, "HSE06": 4.96, "DD-PBE0": 5.2}, "r²SCAN": {"lowest_site": {"film's_bonds_changed": {"broken": {"Si–O": 2, "C–H": 1}, "made": {"Si–C": 1, "Si–H": 1}}, "neighbours_Å": "O 2.05, O 2.11, O 2.43, O 2.43, H 2.49, O 2.51, O 2.75", "guest's_Bader_charge_e": 2.26, "cell's_moment_μB": 0, "highest_filled_level": {"over_the_film's_valence_edge_eV": -0.82, "share_on_the_guest": 0.01}, "lowest_empty_level": {"over_the_film's_valence_edge_eV": 5.12, "share_on_the_guest": 0.37}, "film's_strain_energy_eV": 10.08, "atoms_within_3.6_Å_of_the_guest_xyz": "O -1.05 -0.90 1.51; O -1.06 -0.94 -1.56; O -1.23 2.10 0.07; O 1.26 -1.76 -1.11; H 0.00 1.56 -1.94; O 1.06 1.03 2.02; O 2.71 0.22 -0.45; Si -0.16 -2.19 -1.98; Si -0.85 2.70 -1.48; Si 2.77 -1.17 -1.36; O 2.13 -1.35 2.34; Si 1.43 -0.15 3.16; Si -1.07 -1.52 2.98"}, "highest_top": {"distance_from_the_lowest_site_Å": 9.1, "film's_bonds_changed_since_then": {"broken": {"Si–O": 2, "Si–C": 1, "Si–H": 1}, "made": {"Si–H": 1, "Si–O": 2, "Si–C": 1}}, "neighbours_Å": "O 2.02, O 2.33, O 2.37, O 2.38, O 2.45, H 2.64, O 3.05", "guest's_Bader_charge_e": 2.27, "cell's_moment_μB": 0, "lowest_empty_level": {"over_the_film's_valence_edge_eV": 3.8, "share_on_the_guest": 0.64}, "film's_strain_energy_eV": 12.13, "atoms_within_3.6_Å_of_the_guest_xyz": "O 0.29 0.41 -1.96; O 1.60 0.00 1.68; O 1.88 1.41 -0.29; O -1.70 -1.10 1.24; O -2.32 0.50 -0.60; H -1.64 -1.77 -1.08; Si -2.60 -1.08 -0.16; Si 1.49 1.47 -1.94; Si 2.83 0.50 0.68; O -1.08 2.79 -0.60; O -1.41 1.03 2.64; Si -1.54 -0.58 2.84; O 3.24 -0.79 -0.17; Si -2.52 2.12 -0.98; O -0.10 -1.17 3.25; Si 1.49 -0.77 3.19"}, "hops": [{"top_eV": 3.55, "neighbours_at_the_top_Å": "H 1.98, O 2.08, O 2.34, O 2.38, O 2.38, O 2.42, O 2.71", "next_site_eV": 1.11, "neighbours_there_Å": "O 2.10, H 2.23, O 2.41, C 2.41, O 2.51, O 2.54, O 2.71", "guest_moves_Å": 1.6, "film's_largest_move_Å": 4.1, "lesser_sites_passed": 1}, {"top_eV": 3.43, "top_is": "the highest point of a pull or a band, as no saddle converged", "neighbours_at_the_top_Å": "H 2.06, O 2.29, C 2.32, O 2.42, O 2.46, Si 2.65", "next_site_eV": 1.08, "neighbours_there_Å": "H 1.96, C 2.42, O 2.45, O 2.47, O 2.52, O 2.59, O 2.73", "guest_moves_Å": 0.8, "film's_largest_move_Å": 2.9, "lesser_sites_passed": 1}, {"top_eV": 2.82, "top_is": "the highest point of a pull or a band, as no saddle converged", "neighbours_at_the_top_Å": "H 1.99, O 2.31, C 2.38, O 2.48, O 2.62, O 2.70, O 2.84", "next_site_eV": 1.43, "neighbours_there_Å": "H 1.98, O 2.35, O 2.35, C 2.41, O 2.57, O 2.65, O 2.72", "guest_moves_Å": 1.9, "film's_largest_move_Å": 1.2}, {"top_eV": 3.39, "top_is": "the highest point of a pull or a band, as no saddle converged", "neighbours_at_the_top_Å": "H 1.92, O 2.25, O 2.33, O 2.40, O 2.57", "next_site_eV": 1.79, "neighbours_there_Å": "H 1.96, O 2.34, O 2.39, C 2.52, O 2.56, O 2.64, O 3.13", "guest_moves_Å": 5.7, "film's_largest_move_Å": 7.3, "lesser_sites_passed": 6}, {"top_eV": 3.31, "neighbours_at_the_top_Å": "H 1.92, O 2.17, O 2.41, O 2.50, O 2.60, H 2.68", "next_site_eV": 0.48, "neighbours_there_Å": "H 1.95, O 2.05, O 2.38, O 2.48, O 2.77, O 2.92, O 2.96", "guest_moves_Å": 2.8, "film's_largest_move_Å": 2.9, "lesser_sites_passed": 1}, {"neighbours_at_the_top_Å": "O 2.02, O 2.33, O 2.37, O 2.38, O 2.45, H 2.64, O 3.05", "next_site_eV": 3.69, "neighbours_there_Å": "O 2.09, O 2.35, O 2.41, O 2.42, O 2.42, O 2.55, O 2.73, O 2.74", "guest_moves_Å": 5.1, "film's_largest_move_Å": 2.6, "lesser_sites_passed": 1}], "film's_bonds_changed_at_the_end": {"broken": {"Si–O": 2, "Si–C": 1, "Si–H": 1}, "made": {"Si–H": 1, "Si–O": 2, "Si–C": 1}}, "lasting_change_in_the_film_eV": 3.76}}}, "doubts": ["Some of these results are doubtful; see the notes after them."], "notes_on_the_results": {"doubts": ["At the highest top in cell 1, in r²SCAN, r²SCAN+rVV10, PBEsol and HSE06, an electron lies in the film, away from the guest.", "In the single step over the highest top in cell 1, one of the film's atoms moves 2.9 Å, and the guest only 0.1 Å. That may be what frees the guest, or a lower chain may avoid it.", "At the highest top in cell 2, the state in DD-PBE0 has a moment of about 2 μB, but the structure was found with 0.", "In cell 4 the guest leaves the film damaged, so a lower way probably exists, which may be a collective one."]}, "run_times": ["further relaxations at one charge, in r²SCAN at the searches' cutoff, in our DFT code, 4 runs (145 atoms): 1,603 to 2,141 s each on 8 vCPUs (AMD EPYC).", "a stretch of the search for hops, in r²SCAN at the searches' cutoff, in our DFT code, 14 runs (145 atoms): 5 to 7,513 s each on 8 vCPUs (AMD EPYC).", "searches for saddles and their ends with a learned potential, and not DFT, 14 runs (145 atoms): 353 to 1,101 s each on one shared H100.", "saddles from proposed paths, in r²SCAN at the searches' cutoff, in our DFT code, 4 runs (145 atoms): 3,502 to 9,014 s each on 8 vCPUs (AMD EPYC, Intel Xeon).", "a stretch of the search for hops, in r²SCAN at the searches' cutoff, in our DFT code, 8 runs (145 atoms): 1,579 to 8,698 s each on 16 vCPUs (AMD EPYC, AMD EPYC 9755, Intel Xeon, Intel Xeon 6975P-C).", "single points in r²SCAN, with the search for lower states, in our DFT code, 18 runs (144 to 145 atoms): 75 to 1,686 s each on 8 vCPUs (AMD EPYC, AMD EPYC 9755, Intel Xeon).", "single points in r²SCAN, then r²SCAN+rVV10, then PBEsol, with the search for lower states, in our DFT code, 10 runs (145 atoms): 248 to 1,302 s each on 8 vCPUs (AMD EPYC 9755, Intel Xeon).", "single points in HSE06, then DD-PBE0, with the search for lower states, in our DFT code, 2 runs (145 atoms): 698 to 752 s each on 16 vCPUs (Intel Xeon, Intel Xeon 6975P-C).", "relaxations of the film with the guest taken out, in r²SCAN at the searches' cutoff, in our DFT code, 7 runs (144 atoms): 253 to 1,003 s each on 4 vCPUs (AMD EPYC 9755, Intel Xeon).", "a stretch of the search for hops, in r²SCAN at the searches' cutoff, in our DFT code, 6 runs (145 atoms): 328 to 2,977 s each on one H100.", "saddles from proposed paths, in r²SCAN at the searches' cutoff, in our DFT code, 3 runs (145 atoms): 59 to 315 s each on one H100.", "single points in HSE06, then DD-PBE0, with the search for lower states, in our DFT code, 8 runs (145 atoms): 29 to 137 s each on one H100."]}